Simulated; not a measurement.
{"formula": "Sm2Al3Ge4", "space_group": "Cmce", "property": "orbital make-up of the electronic states", "method": {"name": "r²SCAN, with Löwdin's projections of the states", "program": "our DFT code", "known_error": "In our tests on 61 crystals, our DFT code and VASP agreed within 0.05 eV on a centre and 1 point on a share nine times in ten, but another choice of orbitals often changes a share by 10 to 60% of itself, and typically moves a centre by 0.1 eV, or by 0.3 for an early metal's d and 0.7 for a metal's p."}, "notes": ["Our DFT code projects the states on free atoms' orbitals, made orthogonal by Löwdin's method, and our own script averages over energy, so counts and shares are approximate.", "A shell's centre is the mean energy of the middle 80% of its filled states, over all its element's atoms, and its marks are the means around their 10% and 90% points. Its count includes its share of the bonds, so a formally empty shell has one too.", "Energies are from the Fermi level, and states are counted down to −17 eV. A shell may have gaps between its marks, so its centre is a mean and needn't be a level. Weight in a distant band can pull a mark far out, and the centre too.", "Densities of states are of both spins, and are converged to about 5%, except beside narrow peaks and in dips. Those at the Fermi level are averaged over about 0.1 eV, so beside a steep edge they take in its tail.", "The rest of the states lies in shells that aren't named, such as most elements' outer s, or in no orbital, as between the atoms. Most metals' empty p shells aren't projected on, so their neighbours' counts and shares take in part of that weight.", "The d shell of Sm is wide enough to take in part of the neighbours' states, so its weight in the filled states and at the Fermi level can be too high.", "The remaining notes are on the crystal's structure and ground state.", "Sm is calculated as trivalent, with its 4f electrons held in the core, so their moment and levels are left out. Its PAW file is pslibrary's, regenerated with an added f projector that was set by agreement with VASP."], "structure": {"cell": {"a": 6.065, "b": 14.814, "c": 7.898}, "sites": [["Sm", "8f", 0, 0.1142, 0.4184], ["Al", "4a", 0, 0, 0], ["Al", "8e", 0.25, 0.2843, 0.25], ["Ge", "8e", 0.25, 0.4538, 0.25], ["Ge", "8f", 0, 0.1868, 0.054]], "relaxed_in": "r²SCAN", "starting_structure": "a calculated one from the Materials Project"}, "values": {"filled_shells": {"Sm 5d": {"electrons_per_atom": 2.2, "centre_eV": -3.26, "lower_mark_eV": -8.5, "upper_mark_eV": -0.8}, "Al 3p": {"electrons_per_atom": 1.9, "centre_eV": -5.17, "lower_mark_eV": -10.4, "upper_mark_eV": -1.8}, "Ge 4s": {"electrons_per_atom": 1.3, "centre_eV": -8.87, "lower_mark_eV": -11.3, "upper_mark_eV": -3.3}, "Ge 4p": {"electrons_per_atom": 2.9, "centre_eV": -3.43, "lower_mark_eV": -7.0, "upper_mark_eV": -1.1}}, "states_at_the_fermi_level_per_eV_per_atom": 0.23, "mean_states_per_eV_per_atom_in_ranges_from_the_fermi_level": {"−1.5 to 0 eV": 0.26, "−0.3 to 0 eV": 0.22, "0 to 0.3 eV": 0.32, "0 to 1.5 eV": 0.54}, "shares_at_the_fermi_level_percent": {"Sm 5d": 34, "Ge 4p": 27, "Al 3p": 15, "Ge 4s": 7, "the rest": 17}, "states_at_the_fermi_level_per_eV_per_atom_of_its_element": {"Sm 5d": 0.35, "Al 3p": 0.1, "Ge 4s": 0.034, "Ge 4p": 0.14}}, "ground_state": {"method": "r²SCAN", "program": "our DFT code", "energy_above_hull_meV_per_atom": 53, "magnetic_order_without_4f_moments": "none"}, "notes_on_the_results": {"notes": ["Within 1.5 eV of the Fermi level the density of states, per eV and atom and averaged over about 0.1 eV, is highest (0.65) at +1.00 eV. Within 1.5 eV of the Fermi level it is lowest (0.17) at −0.50 eV."]}, "run_times": {"this_property": ["Our DFT code, r²SCAN single point with density of states (18 atoms, 245 k-points, 1,296-point k-mesh for the density of states): 59 s on 16 vCPUs (AMD EPYC)."]}}